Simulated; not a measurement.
{"material": "amorphous Ti₅₉Zr₂₄Co₁₇", "nominal_atomic_percent": {"Co": 17.0, "Ti": 59.0, "Zr": 24.0}, "how_its_cells_were_made": "The learned potential PET-OMat-S 1.0 cooled 6 melts of about 100 atoms (starting temperature 1500 to 1800 K) at 12 to 14 K/ps, with its pressure corrected to DFT's, to 45% of their starting temperature, and then to 300 K in a few ps. VASP, in r²SCAN at one k-point, with collinear spin from a ferromagnetic start, then relaxed each glass's atoms and volume at 0 K. So fast a quench leaves more disorder than a real glass has, and the composition may really crystallise or unmix.", "cell": "Number 3 of 6. One cell's values scatter about the glass's.", "atoms_in_the_cell": {"Co": 16, "Ti": 57, "Zr": 23}, "structure": {"method": "A learned potential's quench, relaxed in r²SCAN by VASP.", "cubic_cell_side_angstrom": 11.868, "positions_angstrom": {"Co": [[7.65, 10.21, 11.77], [6.14, 7.09, 11.42], [9.33, 8.81, 8.53], [4.58, 7.56, 1.42], [4.3, 1.23, 2.53], [5.62, 11.19, 5.86], [10.51, 5.43, 11.49], [2.34, 9.36, 9.93], [7.32, 3.65, 11.27], [11.86, 8.18, 3.54], [3.81, 5.16, 2.63], [2.38, 4.78, 10.91], [11.63, 5.65, 7.73], [7.96, 3.51, 7.44], [4.69, 5.04, 8.27], [7.28, 7.79, 7.43]], "Ti": [[8.17, 5.89, 11.65], [1.01, 4.13, 5.88], [0.05, 7.02, 1.41], [6.82, 5.95, 9.1], [2.78, 6.24, 0.84], [10.47, 11.13, 3.88], [1.5, 1.95, 10.83], [8.56, 1.38, 8.65], [4.79, 7.18, 3.8], [9.09, 4.04, 9.69], [1.71, 11.19, 3.41], [1.76, 2.07, 7.81], [11.4, 1.23, 8.97], [4.41, 0.99, 8.25], [9.35, 11.01, 10.14], [6.21, 11.73, 1.32], [3.43, 9.08, 5.51], [6.39, 2.78, 1.58], [5.03, 1.76, 11.4], [4.93, 3.6, 3.97], [6.51, 1.71, 6.55], [8.77, 1.43, 2.92], [8.85, 6.09, 7.04], [9.68, 8.65, 2.83], [1.63, 11.17, 8.01], [9.27, 8.84, 5.71], [6.27, 3.09, 9.1], [7.23, 8.64, 9.9], [4.72, 7.21, 7.17], [3.4, 5.42, 5.38], [0.28, 11.42, 11.13], [5.99, 1.09, 3.95], [5.25, 4.81, 11.41], [11.2, 7.91, 7.4], [9.37, 11.15, 1.27], [1.38, 5.36, 3.32], [10.63, 2.13, 11.26], [3.12, 11.63, 10.18], [4.04, 3.1, 6.66], [0.21, 3.99, 9.49], [1.43, 6.98, 5.67], [7.86, 6.92, 4.42], [11.77, 9.37, 9.64], [2.33, 5.34, 8.04], [10.89, 3.3, 3.79], [1.95, 9.0, 0.23], [3.53, 3.34, 9.68], [11.77, 9.93, 1.64], [8.0, 1.38, 11.64], [6.18, 8.9, 5.5], [9.91, 6.65, 9.47], [8.95, 1.05, 5.68], [2.1, 8.23, 7.96], [3.41, 3.3, 1.09], [2.28, 8.12, 2.97], [9.53, 5.93, 2.31], [9.28, 3.59, 1.26]], "Zr": [[4.58, 9.85, 8.18], [3.48, 0.36, 5.54], [6.37, 11.59, 10.0], [0.45, 4.12, 0.8], [6.26, 5.04, 6.19], [9.81, 8.47, 11.74], [2.72, 0.14, 0.99], [7.55, 10.71, 7.41], [6.52, 5.47, 2.21], [11.74, 1.21, 1.95], [8.17, 3.86, 4.39], [6.94, 8.46, 1.82], [0.62, 9.71, 5.53], [3.96, 7.11, 10.04], [10.74, 6.16, 4.83], [4.75, 9.56, 11.76], [0.83, 6.72, 10.3], [10.36, 3.38, 6.95], [4.59, 10.16, 3.09], [0.18, 1.1, 5.38], [2.25, 2.51, 3.69], [7.72, 10.68, 3.99], [10.54, 11.05, 7.32]]}}, "density": {"method": "The volume that VASP's r²SCAN gave after the learned potential's quench.", "known_error": "Against 31 measured amorphous metals it was 3% high on average, and its root-mean-square error in a change was 9%.", "g_per_cm3": 5.73}}